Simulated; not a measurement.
{"formula": "La2CoRuO8", "space_group": "P-1", "property": "orbital make-up of the electronic states", "method": {"name": "r²SCAN+U (U = 2.3 eV on Co), with Löwdin's projections of the states", "program": "our DFT code", "known_error": "In our tests on eleven compounds of Cr to Ni, VASP's U, which acts on other orbitals than our DFT code's, gave the d states 1 to 9 points more of the valence edge, in one made the lowest empty state another band's, and moved the d states' centre up by up to 0.4 eV and the anion's p down by up to 0.6 in the five where those were compared, while another choice of orbitals often changes a share by 10 to 60% of itself."}, "notes": ["Our DFT code projects the states on free atoms' orbitals, made orthogonal by Löwdin's method, and our own script averages over energy, so counts and shares are approximate.", "A shell's centre is the mean energy of the middle 80% of its filled states, over all its element's atoms, and its marks are the means around their 10% and 90% points. Its count includes its share of the bonds, so a formally empty shell has one too.", "What a shell has below the lowest energy that is counted, as in the 2s bands of N, O and F, is left out, so its count can be short.", "Energies are from the valence-band top, and states are counted down to −12 eV. A shell may have gaps between its marks, so its centre is a mean and needn't be a level. Weight in a distant band can pull a mark far out, and the centre too.", "The U lowers the filled states of the shell that it acts on and raises the empty ones, so these figures depend on its size.", "The shares of the highest filled and the lowest empty state are means over any states that are degenerate with them. Those within 0.3 eV can differ, since a flatter band nearby can outweigh that state.", "The rest of the states lies in shells that aren't named, such as most elements' outer s, or in no orbital, as between the atoms. Most metals' empty p shells aren't projected on, so their neighbours' counts and shares take in part of that weight.", "The d shell of La is wide enough to take in part of the neighbours' states, so its weight in the filled states can be too high.", "The f shell of La is empty in the free atom, so its count is mixed in from other states, and its weight in the filled states depends much on the projection.", "The remaining notes are on the crystal's structure and ground state.", "r²SCAN+U can choose the wrong magnetic order, or give one to a crystal that really has none."], "caution": "The crystal's structure or ground state is in some doubt; see the notes after the results.", "values": {"filled_shells": {"La 5d": {"electrons_per_atom": 1.1, "centre_eV": -3.11, "lower_mark_eV": -5.8, "upper_mark_eV": -1.1}, "La 4f": {"electrons_per_atom": 0.2, "centre_eV": -2.01, "lower_mark_eV": -4.6, "upper_mark_eV": -0.7}, "Co 3d": {"electrons_per_atom": 7.0, "centre_eV": -3.45, "lower_mark_eV": -5.6, "upper_mark_eV": -0.9}, "Ru 4d": {"electrons_per_atom": 5.3, "centre_eV": -5.22, "lower_mark_eV": -6.6, "upper_mark_eV": -1.3}, "O 2p": {"electrons_per_atom": 4.7, "centre_eV": -2.64, "lower_mark_eV": -5.6, "upper_mark_eV": -0.8}}, "shares_within_0.3_eV_of_the_valence_band_top_percent": {"O 2p": 58, "Ru 4d": 26, "Co 3d": 9, "La 5d": 2, "La 4f": 1, "the rest": 3}, "shares_within_0.3_eV_of_the_conduction_band_bottom_percent": {"O 2p": 51, "Ru 4d": 40, "La 5d": 3, "Co 3d": 1, "La 4f": 1, "the rest": 3}, "shares_of_the_highest_filled_state_percent": {"O 2p": 63, "Ru 4d": 26, "Co 3d": 5, "La 5d": 2, "La 4f": 1, "the rest": 3}, "shares_of_the_lowest_empty_state_percent": {"O 2p": 47, "Ru 4d": 45, "La 5d": 4, "La 4f": 1, "the rest": 3}}, "structure": {"cell": {"a": 4.29, "b": 5.206, "c": 6.939, "alpha": 85.26, "beta": 87.86, "gamma": 84.57}, "sites": [["La", "2i", 0.2981, 0.4891, 0.7541], ["Co", "1a", 0, 0, 0], ["Ru", "1b", 0, 0, 0.5], ["O", "2i", 0.1971, 0.0078, 0.7566], ["O", "2i", 0.2062, 0.6817, 0.059], ["O", "2i", 0.1961, 0.2897, 0.3891], ["O", "2i", 0.3158, 0.7794, 0.4297]], "relaxed_in": "r²SCAN+U (U = 2.3 eV on Co)", "starting_structure": "a calculated one from the Alexandria database"}, "ground_state": {"method": "r²SCAN+U", "program": "our DFT code", "energy_above_hull_meV_per_atom": 141, "magnetic_order": "antiferromagnetic"}, "notes_on_the_results": {"notes": ["The remaining notes are on the crystal's structure and ground state.", "The electrons with a U may settle in several states, and this is the lowest that a search found in this cell.", "The crystal has moments on Ru, which has no U, and in our tests on such compounds the gap in r²SCAN+U was typically a third of HSE06's.", "The ground state leaves out spin–orbit coupling, which is strong on Ru, and can change or remove the moments, and with them the order and any gap."]}, "run_times": {"this_property": ["Our DFT code, r²SCAN+U single point with density of states (24 atoms, 120 k-points, 616-point k-mesh for the density of states, spin-polarised): 2.2 min on 16 vCPUs (AMD EPYC)."]}}